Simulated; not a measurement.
{"formula": "Ba4FeTaO8", "space_group": "Cmmm", "property": "surface energy and band edges", "of": {"face": "(0 4 1)", "termination": "BaO, with half a plane of Fe at 0.26 Å and 2 O at 1.00 Å beneath it as cut"}, "method": {"name": "r²SCAN+U (U = 2.5 eV on Fe) on a slab, with HSE06 for the band edges that are marked so", "program": "dft", "known_error": "Magnets with a gap are untested, and on ten faces of other crystals ionisation energies were on average 0.8 eV too low in r²SCAN and 0.4 eV off in HSE06, and up to 1.7 and 1.1 too low. No slab in those tests had a U."}, "notes": ["The slab was started in the crystal's magnetic order, and no other was tried at the face.", "The band edges are the crystal's own, and leave out the face's states in the gap.", "The moments are sizes, for each element's outermost atoms, however deep those lie. Each is within a sphere whose radius is about 0.4 of its atom's shortest bond, so a change in that bond at the face changes the value by that alone.", "The cut isn't flat, but goes round some atoms.", "The cut breaks 18.3 Ba–O (2.68 to 2.88 Å) and 3.9 Fe–O (2.03 to 2.09 Å) bonds per nm², for the two new faces together.", "With a U, the d or f electrons at a face may have several states, and no other was sought.", "The slab is bare and stoichiometric. A learned potential (PET-OMat) chose its cut and starting positions, from which r²SCAN+U relaxed it, with its middle held. A reconstruction may have been missed.", "The values leave out spin–orbit coupling.", "The remaining notes are on the crystal's structure and ground state.", "In our tests on oxides, the gap in r²SCAN with a U missed measured ones by 0.5 eV on average, and was about as often too wide as too narrow.", "r²SCAN+U can choose the wrong magnetic order, or give one to a crystal that really has none."], "structure": {"cell": {"a": 5.761, "b": 13.352, "c": 5.758}, "sites": [["Ba", "4i", 0, 0.3531, 0], ["Ba", "4j", 0, 0.1445, 0.5], ["Fe", "2a", 0, 0, 0], ["Ta", "2c", 0.5, 0, 0.5], ["O", "4i", 0, 0.1522, 0], ["O", "4j", 0, 0.3489, 0.5], ["O", "8o", 0.2556, 0, 0.2566]], "relaxed_in": "r²SCAN+U (U = 2.5 eV on Fe)", "starting_structure": "a calculated one, made by putting other elements into a structure from the Materials Project or the Crystallography Open Database and relaxing it with the learned potential PET-OMat", "slab": {"atoms": 168, "thickness_A": 17.3, "surface_cell": {"a": 11.52, "b": 13.62, "gamma": 77.8}}}, "values": {"surface_energy_J_per_m2": 0.88, "ionisation_energy_eV": 3.34, "electron_affinity_eV": 1.13, "ionisation_energy_hse06_eV": 4.0, "electron_affinity_hse06_eV": 0.82, "gap_at_face_eV": 1.14, "empty_surface_states_below_conduction_bottom_eV": 1.07, "tensile_surface_stress_averaged_over_directions_N_per_m": 0.3, "outer_atoms_move_out_from_slab_middle_A": {"Ba": -0.07, "O": -0.11}, "moment_within_spheres_of_topmost_atoms_μB": {"Fe": 3.46}, "their_moment_within_spheres_in_the_crystal_μB": {"Fe": 4.0}}, "ground_state": {"method": "r²SCAN+U", "program": "dft", "energy_above_hull_meV_per_atom": 0, "magnetic_order": "antiferromagnetic"}, "run_times": {"this_property": ["The learned potential PET-OMat, first guess at the structure, which DFT may not use (28 atoms): 13 s on 4 vCPUs (AMD EPYC).", "The learned potential PET-OMat, screening and relaxations of candidate slabs, 5 runs: from 8 s (at most 96 atoms) to 3.1 min (at most 96 atoms, 7 faces) on 16 vCPUs, summing to 8.9 min.", "r²SCAN+U relaxation in a fixed cell, 6 runs (spin-polarised, cell with vacuum): from 78 s (56 atoms, 6 k-points, 5 steps) to 17 min (168 atoms, 4 k-points, 8 steps) on 16 vCPUs, summing to 47 min.", "r²SCAN+U single point, 12 runs (spin-polarised): from 30 s (28 atoms, 36 k-points) to 13 min (168 atoms, 4 k-points, cell with vacuum) on 16 vCPUs (Intel Xeon), summing to 33 min.", "r²SCAN+U single point with band energies, 4 runs (spin-polarised): from 15 s (28 atoms, 18 k-points, bands at 1 k-point) to 27 min (168 atoms, 4 k-points, bands at 14 k-points, cell with vacuum) on 16 vCPUs (Intel Xeon), summing to 45 min.", "HSE06 single point with band energies (28 atoms, 18 k-points, bands at 6 k-points, spin-polarised): 83 s on 16 vCPUs (Intel Xeon).", "HSE06 single point, 3 runs (spin-polarised, cell with vacuum): from 6.3 min (84 atoms, 2 k-points) to 23 min (112 atoms, 2 k-points) on 16 vCPUs (Intel Xeon), summing to 38 min.", "Together these used 46 vCPU-hours.", "These runs were for 3 cuts of its faces together."]}}